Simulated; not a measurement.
{"formula": "CuTe2Br", "space_group": "P2_1/c", "property": "Seebeck coefficient against doping and temperature", "of": {"carriers": "electrons"}, "method": {"name": "Boltzmann equation at a constant relaxation time, on HSE06's bands with spin–orbit coupling, as our own script fitted them to its levels and r²SCAN's", "program": "The DFT code and BoltzTraP2 26.3.1", "known_error": "In our tests on 16 doped crystals with gaps under 1 eV in r²SCAN, it missed 66 measured coefficients by 20 μV/K in the median, and nine in ten by under 70. Our checks add no k-points between the lines that a note describes, so a value can occasionally be off by several times what they show, above all where many bands cross near an edge, as in a supercell."}, "notes": ["Each mass is that of one parabolic band with as many electrons and the same conductivity or Seebeck coefficient. Those are of the electrons alone, and count the undoped crystal's own among them.", "The values without an axis are for grains of all orientations side by side. In so low a symmetry the axes are the conductivity's principal ones, which are found anew at each doping and temperature.", "While one sign of carrier conducts, the coefficient depends on how the relaxation time changes with energy, and not on its length. The second set of values has scattering in proportion to the density of states, which in doped crystals missed measurements by more, nearly always falling short, and sometimes had the wrong sign.", "The highest power factor is sought among the dopings of 10¹⁷ to 10²¹ per cm³ that give the coefficient the carriers' own sign, and leave the Fermi level within 0.5 eV of the gap.", "Doping only moves the Fermi level in the static crystal's bands, which is crude at 10²¹ per cm³. Phonon drag and polarons are left out, and whether the crystal can be so doped or so heated isn't calculated.", "The remaining notes are on the crystal's structure and ground state.", "r²SCAN+rVV10 puts Cu's and Ag's filled d levels too high, so such a compound's gap is typically 0.6 to 1.1 eV too narrow, and can close."], "caution": "Some of these results are doubtful; see the notes after them.", "values": {"net_doping_per_cm3": [1e+18, 1e+19, 1e+20, 1e+21], "seebeck_coefficient_microvolt_per_K": {"300 K": [-482, -291, -150, -50], "600 K": [-626, -429, -246, -88], "900 K": [-671, -489, -295, -116]}, "seebeck_coefficient_with_scattering_by_density_of_states_microvolt_per_K": {"300 K": [-397, -204, -47, -38], "600 K": [-516, -319, -142, -69], "900 K": [-592, -400, -214, -95]}, "seebeck_coefficient_by_axis_microvolt_per_K": {"best conducting": {"300 K": [-486, -295, -150, -51], "600 K": [-626, -429, -245, -89], "900 K": [-677, -488, -295, -117]}, "second": {"300 K": [-481, -291, -150, -49], "600 K": [-626, -430, -246, -88], "900 K": [-667, -489, -296, -115]}, "third": {"300 K": [-469, -278, -147, -43], "600 K": [-625, -429, -248, -83], "900 K": [-659, -490, -297, -113]}}, "conductivity_over_relaxation_time_1e18_per_ohm_m_s": {"300 K": [0.036, 0.35, 3.0, 21], "600 K": [0.027, 0.27, 2.5, 19], "900 K": [0.023, 0.22, 2.2, 18]}, "conductivity_over_relaxation_time_by_axis_1e18_per_ohm_m_s": {"best conducting": {"300 K": [0.053, 0.52, 4.6, 31], "600 K": [0.041, 0.4, 3.8, 29], "900 K": [0.034, 0.34, 3.3, 27]}, "second": {"300 K": [0.04, 0.4, 3.4, 24], "600 K": [0.03, 0.3, 2.8, 22], "900 K": [0.026, 0.25, 2.5, 20]}, "third": {"300 K": [0.014, 0.13, 1.0, 7.6], "600 K": [0.0098, 0.097, 0.9, 6.8], "900 K": [0.0084, 0.081, 0.78, 6.3]}}, "undoped_seebeck_coefficient_microvolt_per_K": {"600 K": -347, "900 K": -270}, "undoped_seebeck_coefficient_with_scattering_by_density_of_states_microvolt_per_K": {"600 K": -839, "900 K": -558}, "undoped_seebeck_coefficient_by_axis_microvolt_per_K": {"best conducting": {"600 K": -547, "900 K": -466}, "second": {"600 K": -255, "900 K": -165}, "third": {"600 K": null, "900 K": -8}}, "undoped_conductivity_over_relaxation_time_1e18_per_ohm_m_s": {"600 K": 4.3e-05, "900 K": 0.0044}, "undoped_conductivity_over_relaxation_time_by_axis_1e18_per_ohm_m_s": {"best conducting": {"600 K": 5.7e-05, "900 K": 0.0056}, "second": {"600 K": 5.1e-05, "900 K": 0.0054}, "third": {"600 K": 2.1e-05, "900 K": 0.0021}}, "undoped_carriers_of_each_sign_per_cm3": {"600 K": 1000000000000000.0, "900 K": 1.3e+17}, "fermi_level_above_the_conduction_band_bottom_eV": {"300 K": [-0.08, -0.01, 0.07, 0.21], "600 K": [-0.23, -0.11, 0.02, 0.21], "900 K": [-0.41, -0.23, -0.05, 0.19]}, "conductivity_mass_in_electron_masses": {"300 K": [0.79, 0.8, 0.93, 1.4], "600 K": [1.0, 1.1, 1.1, 1.5], "900 K": [1.3, 1.3, 1.3, 1.6]}, "seebeck_mass_in_electron_masses": {"300 K": [0.92, 0.95, 1.3, 1.7], "600 K": [1.4, 1.4, 1.5, 1.5], "900 K": [1.5, 1.5, 1.5, 1.4]}, "highest_power_factor_over_relaxation_time_1e10_W_per_m_K2_s": {"300 K": 9.4, "600 K": 20, "900 K": 28}, "doping_at_that_power_factor_per_cm3": {"300 K": 4e+20, "600 K": 4e+20, "900 K": 5e+20}, "seebeck_coefficient_at_that_power_factor_microvolt_per_K": {"300 K": -102, "600 K": -153, "900 K": -171}, "gap_of_these_bands_eV": 1.25}, "structure": {"cell": {"a": 8.346, "b": 5.024, "c": 12.31, "beta": 116.66}, "sites": [["Cu", "4e", 0.1814, 0.1487, 0.25], ["Te", "4e", 0.2727, 0.0054, 0.6396], ["Te", "4e", 0.418, 0.7009, 0.857], ["Br", "4e", 0.0907, 0.0988, 0.8841]], "relaxed_in": "r²SCAN+rVV10", "starting_structure": "a calculated one from the Materials Project"}, "ground_state": {"method": "r²SCAN+rVV10", "program": "dft", "energy_above_hull_meV_per_atom": 0, "magnetic_order": "none"}, "notes_on_the_results": {"notes": ["The bands are r²SCAN's, corrected by a fit to HSE06's own levels at 48 k-points. Near the edges the fit misses a point that is left out of it by about 8 meV, on average.", "The bands have a gap of 1.25 eV, against a gap of 0.70 eV in r²SCAN with spin–orbit coupling.", "Within 0.3 eV of their bottom, the conduction bands have minima at Γ (one valley), at the zone-boundary point k = (0.5, 0, −0.5) (one valley, 0.11 eV higher) and at a point near k = (0.5, 0.21, 0) (2 valleys, 0.12 eV higher). Here k is in the reciprocal axes of the conventional cell. Valleys with a barrier of under 15 meV between them count as one. Where two bands cross, the interpolation can make the crossing look like a valley.", "The sums count the calculated bands' states within 1.2 eV of the band edges, with BoltzTraP2's limit on the Fermi function's argument (fd._FD_XMAX) set to 60. For the second set, our script finds the mean squared velocity at each energy in bins of 0.005 meV, on up to eight randomly shifted k-meshes.", "BoltzTraP2 interpolated the bands from 804 k-points that symmetry leaves distinct, and misses further points near the edges by about 1 meV. The crystal's lattice planes lie up to 11.0 Å apart, so each k-point near a band edge was put on a line of 12 across the zone, at right angles to those planes. As a check, the sums were repeated with lines of half as many, and with a Fourier series that is smoother from one line to the next, each time with other random shifts. That changes the given tables of Seebeck coefficients and conductivities by 5% or less, with a coefficient's size taken as at least 86 μV/K and at most 500. Any that it changes by over 5%, or doesn't give, is null, as is an axis's coefficient wherever its conductivity is. So is any mass or power factor that rests on one, or itself changes by over 10%, or whose best doping isn't settled.", "The undoped crystal's own electrons and holes change the coefficient by 10 μV/K or more up to 10¹⁸ per cm³ at 900 K, and the second set's often at heavier doping and lower temperature too. Those values hang on the gap, and on giving electrons and holes the same relaxation time.", "The undoped values hang on the gap, and the coefficient above all on the assumption that electrons and holes have the same relaxation time. At 600 K they hold only for a perfect crystal, since a real one's defects can outnumber so few carriers. At 300 K so few carriers cross the gap that they aren't given."]}, "run_times": {"this_property": ["r²SCAN single point (16 atoms, 24 k-points): 14 s on 4 vCPUs (AMD EPYC).", "r²SCAN single point (16 atoms, 96 k-points): 18 s on 16 vCPUs (AMD EPYC).", "r²SCAN single point with band energies, 3 runs (16 atoms, 48 k-points): from 21 s (bands at 70 k-points) to 33 s (bands at 117 k-points) on 16 vCPUs (AMD EPYC), summing to 80 s.", "r²SCAN+SOC single point with band energies, 8 runs (16 atoms, 48 k-points): from 35 s (bands at 6 k-points) to 2.5 min (bands at 65 k-points) on 16 vCPUs (Intel Xeon), summing to 14 min.", "Gaussian-process model of a hybrid's correction to the bands, 4 runs: 2 to 4 s each on 4 vCPUs (AMD EPYC), summing to 11 s.", "HSE06+SOC single point with band energies, 7 runs (16 atoms, 12 k-points, bands at 6 k-points, light settings): 2.4 to 3.5 min each on 32 vCPUs (Intel Xeon), summing to 21 min.", "r²SCAN+SOC single point with band energies, 8 runs (16 atoms, 48 k-points): from 76 s to 2.8 min (both of those: bands at 61 k-points) on 16 vCPUs (Intel Xeon), summing to 16 min.", "BoltzTraP2, band interpolation and Boltzmann transport, 3 runs (16 atoms, 16 bands): from 10 s to 16 s (both of those: 804 irreducible k-points) on 4 vCPUs (AMD EPYC), summing to 37 s.", "BoltzTraP2, band interpolation and search for valleys (16 atoms, 16 bands, 325 irreducible k-points): 3 s on 4 vCPUs (AMD EPYC).", "Together these used 20 vCPU-hours."]}}